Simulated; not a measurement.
{"formula": "Li3Tl3HgBr8", "space_group": "R-3m", "property": "band gap", "method": {"name": "HSE06, without phonons or spin–orbit coupling, but for the values that name the coupling", "program": "dft", "known_error": "In our tests on 150 semiconductors to which it gave 1 to 4 eV, HSE06 missed the measured gap by 0.3 eV on average, and was up to about 1 eV too narrow in ionic ones."}, "notes": ["The change that spin–orbit coupling makes to the gap is from HSE06 made self-consistent with it.", "In our tests on five halides of Tl or Pb, HSE06's gap with the coupling was 0.4 to 1.0 eV narrower than the measured one.", "Coordinates of k are in the reciprocal axes of the conventional cell."], "values": {"band_gap_eV": 2.49, "gap_type": "indirect", "valence_top_at": "zone-boundary point k = (0, 0, 1.5)", "conduction_bottom_at": "Γ", "least_direct_gap_eV": 2.72, "least_direct_gap_at": "zone-boundary point k = (0, 0, 1.5)", "band_gap_with_spin_orbit_eV": 2.45, "least_direct_gap_with_spin_orbit_eV": 2.68}, "structure": {"cell": {"a": 8.062, "c": 22.819}, "sites": [["Li", "9d", 0.5, 0, 0.5], ["Tl", "9e", 0.5, 0, 0], ["Hg", "3b", 0, 0, 0.5], ["Br", "6c", 0, 0, 0.2321], ["Br", "18h", 0.1624, 0.8376, 0.0996]], "relaxed_in": "r²SCAN+rVV10", "starting_structure": "a calculated one from the Alexandria database"}, "ground_state": {"method": "r²SCAN+rVV10", "program": "dft", "energy_above_hull_meV_per_atom": 54, "band_gap_eV": 1.88, "band_gap_with_spin_orbit_eV": 1.85, "magnetic_order": "none"}, "run_times": {"this_property": ["HSE06 single point with band energies (15 atoms, 25 k-points, bands at 3 k-points): 28 s on 16 vCPUs (Intel Xeon).", "HSE06 single point (15 atoms, 2×2×2 k-mesh): 13 s on 16 vCPUs (Intel Xeon).", "HSE06+SOC single point (15 atoms, 2×2×2 k-mesh): 62 s on 16 vCPUs (Intel Xeon).", "Together these used 27 vCPU-minutes."]}}